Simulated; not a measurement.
{"formula": "Mn3WO6", "space_group": "R-3", "property": "band gap and magnetic moments under pressure", "method": {"name": "r²SCAN+U (U = 1.7 eV on Mn and 3 eV on W), from cells of slightly less and more volume with the shape and atoms relaxed, at 0 K", "program": "dft", "known_error": "In our tests of r²SCAN on nine mostly stiff crystals without moments, the gap's dE/d ln V was on average 1.0 eV from the measured one and its dE/dP 7 meV per GPa, though a soft crystal's error per GPa can be many times that, and those tests say nothing of a magnet's slopes."}, "notes": ["The slopes leave out spin–orbit coupling, which can change them.", "The remaining notes are on the crystal's structure and ground state.", "In our tests on oxides of divalent Mn or Ni, the gap in r²SCAN with a U was mostly too narrow, by up to 1.8 eV.", "r²SCAN+U can choose the wrong magnetic order, or give one to a crystal that really has none."], "caution": "The crystal's structure or ground state is in some doubt; see the notes after the results.", "structure": {"cell": {"a": 8.89, "c": 10.475}, "sites": [["Mn", "18f", 0.039, 0.2684, 0.2103], ["W", "3a", 0, 0, 0], ["W", "3b", 0, 0, 0.5], ["O", "18f", 0.0194, 0.1817, 0.8893], ["O", "18f", 0.0257, 0.1929, 0.3996]], "relaxed_in": "r²SCAN+U (U = 1.7 eV on Mn and 3 eV on W)", "starting_structure": "a measured one from the Crystallography Open Database"}, "values": {"gap_slope_with_pressure_meV_per_GPa": -28.9, "gap_slope_with_log_volume_eV": 3.94, "least_direct_gap_slope_with_log_volume_eV": 3.82, "log_moment_slope_with_log_volume": 0.09, "hydrostatic_bulk_modulus_GPa": 136}, "ground_state": {"method": "r²SCAN+U", "program": "dft", "energy_above_hull_meV_per_atom": 14, "band_gap_eV": 1.85, "band_gap_with_spin_orbit_eV": 1.78, "magnetic_order": "ferrimagnetic", "kind_of_order_is_decided_in_this_method": false}, "notes_on_the_results": {"notes": ["With 2% less and more volume (steps of 0.02 in ln V), and the shape and atoms relaxed, in the same magnetic order, the pressure changes by +2.87 and −2.59 GPa, which is a bulk modulus of 136 GPa. Each 1% of volume changes a by 0.26% and c by 0.47%.", "The r²SCAN+U gap changes by −80 meV when squeezed and by +77 meV when stretched, so dE/d ln V is 3.94 eV and dE/dP is −28.9 meV per GPa.", "The least direct gap changes by −78 meV when squeezed and by +75 meV when stretched, so its dE/d ln V is 3.82 eV and its dE/dP is −28.0 meV per GPa.", "The integral of the spin density's size, which is 1.46 μB per atom, changes by −0.19% when squeezed and by +0.17% when stretched, so d ln m/d ln V is 0.09. The net moment doesn't change.", "The remaining notes are on the crystal's structure and ground state.", "The magnetic order is undecided, since the lowest states are too close to rank with confidence.", "The gap depends on the order: in r²SCAN+U and on the same k-points, another state, with opposed spins and no net moment, has a gap that is 0.32 eV wider."]}, "run_times": {"this_property": ["r²SCAN+U relaxation in a fixed cell, 9 runs (20 atoms, 168 k-points, spin-polarised): from 30 s (2 steps) to 1.7 min (5 steps) on 16 vCPUs (AMD EPYC), summing to 9.4 min.", "r²SCAN+U single point with band energies, 3 runs (20 atoms, 168 k-points, bands at 104 k-points, spin-polarised): 33 to 36 s each on 16 vCPUs (AMD EPYC), summing to 1.7 min.", "Together these used 3.0 vCPU-hours."]}}